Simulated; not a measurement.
{"material": "amorphous SiO₂/largely crystalline HfO₂ with an oxide layer of Bi, at 3.6×10¹⁴ cations/cm²", "family": "thinner and thicker dipole layers between amorphous silica and largely crystalline hafnia", "design": {"dopant": "Bi", "codopant": null, "share": 50, "cations": 4}, "added_cations_1e14_per_cm2": {"Bi": 3.63}, "method": "Learned potentials made this structure. NEP89 quenched the two films, and PET-MAD relaxed them, and then, with every mass set to 25 u, melted the middle of the stack at 5000 K, held it at 3200 K for 4.5 ps, cooled it to 1400 K in 9 ps and then to 100 K, and relaxed it. r²SCAN at 500 eV (PAW, Γ point, dipole correction) then relaxed it for up to 12 steps, towards 0.12 eV/Å. Atoms tagged 0 stayed where the potentials put them, and those tagged 2 moved as one body. The undoped stacks' and crystalline oxides' values were calculated beforehand in the DFT code, with the same PAW files. A threshold shift is the vacuum step of a blank, which is the same stack with a layer of HfO₂, less this stack's. The blank's layer has as many cations as this one. What HSE06 adds to the blank is taken from a blank with eight. No cell was tested for whether bonds still join the silica to the hafnia.", "check_against_measurements": "At this dose the method failed its check. With La, Al and Y, mean shifts from the blank were 0.165 V off, where predicting no shift gives 0.166, though the three came out in the measured order. From the stack with no layer, which wasn't the check's zero, they were 0.05 V off. The measured values were interpolated or scaled from other doses, and the other elements and quantities are unchecked at this one. No measured shift was compared for Bi.", "limits": "There is no silicon channel, gate metal or fixed charge, and the layer was put at the interface by hand. The potentials have no explicit long-range electrostatics. PET-MAD's energies favour large dipoles more than r²SCAN's do, so it probably exaggerates differences between layers. The slab's free faces can set its gap. The melt's height is fixed by an assumed volume for each oxide, which the added thickness mostly repeats.", "note": "This is one small glass. Its step scatters from glass to glass by 0.6 to 1.2 V, depending on the layer, so only the mean of many is a prediction. A state's shares are as the DFT code divides it among the atoms, and another division would give other shares.", "zero_of_the_shifts": "The blank only adds HfO₂ to HfO₂, which should shift nothing, yet its vacuum step lies 0.21 ± 0.05 V from that of the stack with no layer, for an unknown cause. So the zero of these shifts is unsure by about that much, and those from the blank were mostly more negative than the measured ones.", "threshold_shift_of_all_cells_V": {"mean": -0.483, "standard_error": 0.069, "cells": 128, "mean_from_the_stack_with_no_layer": -0.269}, "r2SCAN": {"vacuum_step_hafnia_less_silica_eV": -1.625, "slab_gap_eV": 3.773, "highest_filled_state_shares": {"Si": 0.01, "O": 0.8, "Hf": 0.03, "Bi": 0.16}, "lowest_empty_state_shares": {"Si": 0.0, "O": 0.43, "Hf": 0.09, "Bi": 0.48}, "threshold_shift_V": -0.118, "largest_force_left_eV_per_angstrom": 0.056, "dopants": {"Bi": {"effective_coordination_number": 3.83, "oxygen_bond_angstrom": 2.186, "share_of_its_oxygens_on_Si": 0.13, "share_of_its_oxygens_on_Hf": 0.8}}, "Si_O_Si_bridges": 46, "oxygens_on_one_Si": 4, "O_O_bonds": 0}, "structure_from_the_learned_potentials": {"cell_angstrom": [10.5, 10.5, 28.0], "elements": "Si O O O O O O Si O Si O O Si O Si Si O O O O O O O Si O Si Si Si O Si O O Si O Si O O O Si Si O O O O O O Si Si O O O O O O Si Si O O O O O Si Si O O O O Si O Si O Si O Hf Hf O Hf Hf Hf O O Hf Hf O O Hf Hf O Hf O O O O O O O Hf O Hf Hf O O O Hf O O O O O O Hf O O Hf O O O Hf O O O Hf O O O Hf O Hf O O O O O O O Hf Hf O Hf Hf O O O O Bi Bi Bi Bi O O O O O O", "tags": "0001010101010001011001101010100111000001011010011110001100101100101111101222212122212212112121222111122122112211111112222221122111212121122121111111111111", "positions_angstrom": [[4.192, 7.309, 6.182], [10.113, 2.678, 6.858], [5.676, 0.878, 5.06], [4.209, 4.969, 12.16], [7.445, 2.252, 6.565], [4.388, 7.706, 12.127], [2.158, 2.069, 6.336], [5.203, 8.976, 11.469], [2.629, 6.923, 5.954], [1.544, 2.073, 12.364], [1.363, 6.406, 8.282], [2.608, 6.567, 10.622], [7.486, 5.762, 8.516], [6.693, 7.176, 8.403], [5.198, 10.013, 5.879], [8.342, 0.312, 9.763], [8.448, 8.192, 6.315], [7.529, 5.138, 10.02], [8.632, 7.306, 10.51], [10.499, 6.681, 5.914], [5.989, 3.708, 5.192], [3.559, 3.195, 10.242], [0.529, 7.948, 10.455], [3.377, 1.341, 7.132], [9.21, 8.382, 12.681], [1.363, 6.176, 6.654], [7.608, 8.064, 13.025], [5.959, 2.256, 5.942], [4.765, 0.025, 11.715], [1.162, 3.162, 7.018], [6.44, 9.789, 6.9], [9.096, 5.035, 12.152], [1.185, 6.543, 9.894], [9.449, 10.081, 10.738], [8.837, 1.728, 7.162], [5.156, 6.067, 5.822], [8.263, 9.516, 8.718], [6.666, 4.734, 7.562], [5.213, 7.354, 9.02], [0.18, 4.761, 12.013], [4.788, 8.552, 5.275], [5.517, 2.601, 11.865], [4.976, 6.121, 10.01], [4.737, 2.256, 7.042], [7.156, 0.836, 10.781], [1.644, 3.34, 8.573], [6.424, 5.077, 5.968], [6.041, 1.053, 11.993], [6.391, 0.881, 13.573], [1.442, 0.977, 13.533], [2.997, 2.773, 12.765], [8.926, 6.031, 7.832], [8.643, 1.626, 8.77], [3.774, 10.405, 6.548], [4.125, 3.389, 11.75], [8.098, 5.965, 11.299], [4.245, 7.67, 7.779], [7.83, 5.786, 5.467], [5.166, 8.727, 9.881], [1.404, 4.589, 6.331], [1.139, 5.6, 12.966], [9.623, 8.485, 11.071], [8.938, 6.659, 6.322], [8.978, 0.225, 6.55], [0.362, 3.178, 12.379], [2.813, 1.052, 8.629], [0.449, 5.204, 10.452], [2.379, 2.292, 9.584], [1.587, 1.593, 10.812], [4.016, 6.334, 11.309], [7.169, 6.558, 12.502], [8.029, 9.513, 7.108], [6.239, 9.889, 16.89], [9.508, 1.555, 22.514], [4.26, 9.389, 21.413], [0.761, 7.95, 22.937], [6.008, 1.554, 22.514], [0.856, 3.148, 17.613], [9.508, 6.805, 22.513], [4.129, 6.986, 18.759], [2.51, 8.272, 21.12], [7.757, 9.392, 21.416], [2.509, 6.802, 22.51], [4.279, 4.374, 19.254], [0.755, 5.509, 22.879], [0.759, 4.138, 21.411], [7.802, 3.125, 17.589], [7.754, 5.511, 22.886], [2.289, 0.267, 18.821], [0.609, 9.668, 19.336], [7.76, 2.704, 22.94], [2.584, 4.592, 17.3], [6.009, 3.024, 21.125], [9.667, 1.984, 17.164], [7.76, 7.953, 22.94], [4.258, 7.95, 22.939], [7.757, 4.141, 21.414], [2.997, 7.454, 15.932], [9.508, 5.709, 18.864], [6.246, 0.291, 18.832], [0.743, 6.836, 18.39], [2.509, 3.022, 21.119], [4.256, 2.701, 22.938], [4.243, 8.637, 16.992], [7.754, 0.262, 22.889], [9.497, 0.302, 20.929], [7.272, 8.391, 14.536], [6.09, 4.471, 17.256], [0.761, 2.7, 22.938], [2.504, 0.298, 20.928], [2.514, 5.858, 18.865], [7.727, 4.398, 19.318], [0.541, 6.084, 15.674], [4.316, 3.363, 17.406], [4.359, 9.983, 19.108], [3.992, 10.362, 15.671], [1.098, 0.334, 16.174], [0.759, 9.388, 21.412], [9.507, 8.276, 21.125], [6.004, 0.301, 20.928], [0.755, 0.259, 22.881], [4.258, 4.139, 21.412], [2.505, 5.547, 20.927], [7.822, 9.612, 19.291], [5.615, 1.873, 17.741], [6.009, 6.802, 22.513], [6.003, 5.55, 20.927], [6.014, 5.924, 18.692], [0.723, 1.66, 19.02], [2.465, 9.109, 17.76], [4.259, 0.259, 22.884], [7.861, 1.654, 18.96], [6.01, 8.275, 21.125], [7.463, 2.063, 15.874], [9.496, 5.551, 20.928], [5.784, 1.037, 15.473], [9.536, 0.412, 18.77], [9.508, 3.026, 21.125], [2.509, 1.552, 22.511], [2.508, 1.339, 15.262], [4.258, 5.508, 22.883], [4.352, 2.514, 15.461], [9.13, 10.0, 16.929], [0.817, 4.408, 19.299], [2.13, 5.182, 14.802], [9.64, 0.863, 15.38], [7.734, 8.186, 16.618], [0.978, 8.015, 16.46], [2.79, 1.926, 17.616], [5.822, 7.295, 17.082], [1.356, 3.052, 15.561], [7.884, 6.824, 18.627], [9.483, 4.374, 17.401], [6.716, 9.001, 12.044]]}, "structure_after_r2SCAN": {"cell_angstrom": [10.5, 10.5, 28.0], "elements": "Si O O O O O O Si O Si O O Si O Si Si O O O O O O O Si O Si Si Si O Si O O Si O Si O O O Si Si O O O O O O Si Si O O O O O O Si Si O O O O O Si Si O O O O Si O Si O Si O Hf Hf O Hf Hf Hf O O Hf Hf O O Hf Hf O Hf O O O O O O O Hf O Hf Hf O O O Hf O O O O O O Hf O O Hf O O O Hf O O O Hf O O O Hf O Hf O O O O O O O Hf Hf O Hf Hf O O O O Bi Bi Bi Bi O O O O O O", "tags": "0001010101010001011001101010100111000001011010011110001100101100101111101222212122212212112121222111122122112211111112222221122111212121122121111111111111", "positions_angstrom": [[4.192, 7.309, 6.182], [10.113, 2.678, 6.858], [5.676, 0.878, 5.06], [4.248, 4.97, 12.147], [7.445, 2.252, 6.565], [4.428, 7.706, 12.132], [2.158, 2.069, 6.336], [5.224, 8.979, 11.452], [2.629, 6.923, 5.954], [1.593, 2.072, 12.36], [1.363, 6.406, 8.282], [2.645, 6.562, 10.612], [7.486, 5.762, 8.516], [6.693, 7.176, 8.403], [5.198, 10.013, 5.879], [8.368, 0.309, 9.746], [8.448, 8.192, 6.315], [7.554, 5.139, 10.019], [8.689, 7.292, 10.491], [10.499, 6.681, 5.914], [5.989, 3.708, 5.192], [3.577, 3.203, 10.23], [0.577, 7.949, 10.444], [3.377, 1.341, 7.132], [9.248, 8.399, 12.648], [1.363, 6.176, 6.654], [7.64, 8.086, 12.958], [5.959, 2.256, 5.942], [4.812, 0.029, 11.744], [1.162, 3.162, 7.018], [6.44, 9.789, 6.9], [9.137, 5.017, 12.146], [1.217, 6.533, 9.893], [9.494, 10.085, 10.706], [8.837, 1.728, 7.162], [5.156, 6.067, 5.822], [8.263, 9.516, 8.718], [6.666, 4.734, 7.562], [5.213, 7.354, 9.02], [0.218, 4.738, 11.995], [4.788, 8.552, 5.275], [5.552, 2.605, 11.839], [5.006, 6.117, 10.009], [4.737, 2.256, 7.042], [7.178, 0.837, 10.738], [1.644, 3.34, 8.573], [6.424, 5.077, 5.968], [6.098, 1.065, 11.952], [6.566, 0.914, 13.494], [1.542, 0.986, 13.544], [3.048, 2.775, 12.757], [8.926, 6.031, 7.832], [8.643, 1.626, 8.77], [3.774, 10.405, 6.548], [4.167, 3.397, 11.724], [8.15, 5.958, 11.288], [4.245, 7.67, 7.779], [7.83, 5.786, 5.467], [5.129, 8.732, 9.868], [1.404, 4.589, 6.331], [1.205, 5.572, 12.912], [9.667, 8.487, 11.041], [8.938, 6.659, 6.322], [8.978, 0.225, 6.55], [0.392, 3.153, 12.373], [2.813, 1.052, 8.629], [0.482, 5.189, 10.437], [2.393, 2.299, 9.576], [1.63, 1.586, 10.816], [4.051, 6.34, 11.303], [7.226, 6.561, 12.49], [8.029, 9.513, 7.108], [6.508, 10.038, 16.755], [9.802, 1.799, 22.326], [4.554, 9.632, 21.225], [1.056, 8.193, 22.749], [6.303, 1.797, 22.326], [1.147, 3.331, 17.476], [9.802, 7.048, 22.325], [4.439, 7.196, 18.596], [2.804, 8.516, 20.932], [8.052, 9.635, 21.228], [2.804, 7.045, 22.322], [4.581, 4.595, 19.064], [1.05, 5.752, 22.691], [1.053, 4.382, 21.223], [8.089, 3.334, 17.412], [8.048, 5.755, 22.698], [2.558, 0.452, 18.6], [0.879, 9.882, 19.142], [8.054, 2.947, 22.752], [2.878, 4.796, 17.118], [6.304, 3.268, 20.937], [9.928, 2.207, 17.037], [8.055, 8.196, 22.752], [4.553, 8.193, 22.751], [8.052, 4.385, 21.226], [3.337, 7.614, 15.791], [9.823, 5.937, 18.668], [6.528, 0.496, 18.664], [1.038, 7.06, 18.206], [2.803, 3.265, 20.931], [4.551, 2.944, 22.75], [4.553, 8.759, 16.884], [8.048, 0.506, 22.701], [9.791, 0.546, 20.741], [7.25, 8.48, 14.439], [6.391, 4.646, 17.066], [1.056, 2.944, 22.75], [2.799, 0.541, 20.74], [2.811, 6.076, 18.674], [8.0, 4.616, 19.126], [0.832, 6.287, 15.568], [4.604, 3.576, 17.219], [4.634, 10.196, 18.938], [4.224, 10.551, 15.583], [1.385, 0.622, 16.248], [1.054, 9.632, 21.224], [9.802, 8.52, 20.937], [6.298, 0.544, 20.74], [1.05, 0.502, 22.693], [4.553, 4.382, 21.224], [2.8, 5.791, 20.739], [8.116, 9.837, 19.118], [5.874, 2.05, 17.55], [6.304, 7.045, 22.325], [6.297, 5.794, 20.739], [6.335, 6.093, 18.524], [1.008, 1.878, 18.882], [2.756, 9.219, 17.639], [4.554, 0.502, 22.696], [8.126, 1.869, 18.784], [6.304, 8.518, 20.937], [7.76, 2.184, 15.713], [9.791, 5.795, 20.74], [6.021, 1.195, 15.388], [9.818, 0.624, 18.593], [9.803, 3.269, 20.937], [2.803, 1.796, 22.323], [2.77, 1.502, 15.167], [4.553, 5.751, 22.695], [4.602, 2.69, 15.298], [9.376, 10.196, 16.755], [1.12, 4.64, 19.114], [2.355, 5.302, 14.672], [9.875, 1.094, 15.254], [8.016, 8.349, 16.424], [1.316, 8.231, 16.267], [3.095, 2.158, 17.486], [6.151, 7.436, 16.936], [1.599, 3.238, 15.415], [8.197, 7.04, 18.455], [9.767, 4.582, 17.23], [6.769, 8.982, 11.925]]}, "run_times": ["melt and quench of 2 cells with the learned potential PET-MAD, 64 runs (154 atoms): 1,754 to 5,091 s each on 4 vCPUs (AMD EPYC, Intel Xeon).", "r²SCAN relaxation, 128 runs (154 atoms): 95 to 1,143 s each on 16 vCPUs (AMD EPYC, Intel Xeon).", "HSE06 single point, 4 runs (154 atoms): 344 to 1,081 s each on 16 vCPUs (AMD EPYC, Intel Xeon)."]}